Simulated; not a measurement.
{"formula": "HfO2", "space_group": "P2_1/c", "property": "point defect", "of": {"defect": "interstitial Cr"}, "method": {"name": "HSE06 supercell at one k-point, with the atoms relaxed from where r²SCAN left them after a search in PBEsol, and corrected for its size", "program": "VASP 6.6.1, with our DFT code for the band gap and the permittivities, and pydefect 0.10.1 for the correction", "known_error": "Twelve levels of V to Ni in five semiconductors, none an oxide or halide, lay 0.2 eV too near the valence band on average and up to 0.75; those tests had no relaxation in the hybrid. This method failed a later check on impurities of many sorts, though it would have passed without the cases in Ge. It missed 11 of 52 measured levels, and we allowed at most a fifth. With each missed one put at a band edge, it was off by 17% of the gap on average, and a guess of mid-gap by 24%. That leaves out 54 more, which it hadn't settled or hadn't been run for. Of the 33 in hosts other than Ge it missed 2, and was off by 9%, against that guess's 24%."}, "notes": ["Charges from +6 to −2 were calculated, in a supercell of 72 atoms whose images lie 9.5 Å apart. There, at one mean-value k-point, away from Γ, VASP relaxed 67 defect structures with PBEsol, and then, with r²SCAN, the best at each charge that the defect held. A relaxation stops, often at its first step in the second functional, once it is predicted to gain under 4 meV more in the first or 8 meV in the second, and that gain is counted. One that runs out of steps may have up to 50 meV left. The size correction (after Kumagai and Oba) uses a static permittivity of 15 to 20 by axis.", "Where Cr has a partly filled d or f shell, its levels are less sure, since its starting structures and spins come from semilocal functionals, and a hybrid too can misplace such a shell.", "Only its likeliest places were calculated, so a lower one may have been missed. Only the nearest neighbours are listed, so longer bonds may be left out.", "The remaining notes are on the crystal's structure and ground state.", "The gap in r²SCAN is typically 20 to 30% too narrow, by our tests."], "caution": "Some of these results are doubtful; see the notes after them.", "structure": {"cell": {"a": 5.115, "b": 5.181, "c": 5.296, "beta": 99.48}, "sites": [["Hf", "4e", 0.2238, 0.0419, 0.2918], ["O", "4e", 0.0519, 0.7424, 0.5216], ["O", "4e", 0.4302, 0.1667, 0.6556]], "relaxed_in": "r²SCAN", "starting_structure": "a measured one from the Crystallography Open Database"}, "values": {"host_band_gap_eV": 5.72, "stable_charges": [4, 3, 2, 1, 0, -1], "transition_levels": [{"charges": "+4/+3", "above_valence_band_eV": 0.53, "below_conduction_band_eV": 5.19}, {"charges": "+3/+2", "above_valence_band_eV": 1.97, "below_conduction_band_eV": 3.75}, {"charges": "+2/+1", "above_valence_band_eV": 3.83, "below_conduction_band_eV": 1.89}, {"charges": "+1/0", "above_valence_band_eV": 5.08, "below_conduction_band_eV": 0.63}, {"charges": "0/-1", "above_valence_band_eV": 5.32, "below_conduction_band_eV": 0.39}], "capture_of_a_carrier": {"charge_before": 3, "captures": "electron", "zero_phonon_line_eV": 3.75, "relaxation_energy_eV": null, "mean_phonon_energy_meV": null, "huang_rhys_factor": null, "classical_barrier_to_nonradiative_capture_eV": null, "emission_peak_if_radiative_eV": null, "emission_width_at_300_K_eV": null}}, "ground_state": {"method": "r²SCAN", "program": "our DFT code", "energy_above_hull_meV_per_atom": 0, "magnetic_order": "none"}, "notes_on_the_results": {"notes": ["VASP then relaxed the perfect cell and nine of the defect's structures in HSE06, on the same lattice. The perfect cell's atoms moved by up to 0.01 Å, which gained 0.02 eV, and the defect's structures were given the same moves beforehand. The valence-band top is the perfect cell's highest level, moved by r²SCAN's step from its k-point to the true top. The gap of 5.72 eV is HSE06's by our DFT code on r²SCAN's structure, plus the 0.03 eV by which relaxing widened it at the cell's k-point. These values leave out spin–orbit coupling, which hardly changes the ground state's gap.", "With r²SCAN, VASP also ran the states that are stable or nearly so in a larger supercell, of 144 atoms whose images lie 12.4 Å apart, but not every run there finished and came to rest. So they all keep the first cell's energies.", "As the Fermi level rises through the gap, the defect's charge goes from +4 to +3, then +2, then +1, then 0, then −1. (+4/+3) lies 0.53 eV above the valence-band top and 5.19 eV below the conduction-band bottom. (+3/+2) lies 1.97 eV above the valence-band top and 3.75 eV below the conduction-band bottom. (+2/+1) lies 3.83 eV above the valence-band top and 1.89 eV below the conduction-band bottom. (+1/0) lies 5.08 eV above the valence-band top and 0.63 eV below the conduction-band bottom. (0/−1) lies 5.32 eV above the valence-band top and 0.39 eV below the conduction-band bottom.", "Counting from the valence-band top, the study from r²SCAN's energies, in HSE06's gap of 5.69 eV on r²SCAN's structure, has (+5/+4) at 0.15 eV; (+4/+3) at 0.84 eV; (+3/+2) at 2.16 eV; (+2/+1) at 3.61 eV; (+1/0) at 4.88 eV; (0/−1) at 5.16 eV; (−1/−2) at 5.42 eV.", "At a charge of +4, with two unpaired electrons and 92% of the atoms' spin on one Cr, it has 5 O at 1.79 to 1.95 Å. At a charge of +3, with three unpaired electrons and 94% of the atoms' spin on one Cr, it has 5 O at 1.90 to 2.02 Å. At a charge of +2, with four unpaired electrons and 92% of the atoms' spin on one Cr, it has 4 O at 1.92 to 1.96 Å. At a charge of +1, with three unpaired electrons and 90% of the atoms' spin on one Cr, it has 4 O at 1.98 Å. At a charge of 0, with two unpaired electrons and 79% of the atoms' spin on one Cr, it has 4 O at 1.99 to 2.03 Å.", "The defect's own relaxation in HSE06 gained 0.10 eV at +6, 0.07 eV at +5, 0.04 eV at +4, 0.01 eV at +3, 0.01 eV at +2, 0.01 eV at +1, 0.11 eV at 0, 0.12 eV at −1 and 0.02 eV at −2.", "At a charge of +3 the defect can capture an electron from the conduction-band bottom, which frees 3.75 eV. The energy that the atoms then give to phonons is too sensitive to the small forces that were left on the initial structure, so it isn't given, and nor is what follows from it. Any error in HSE06's gap passes into these energies. Transitions within Cr's own d or f shells weren't calculated. In our one test, HSE06 put the emission of C in GaN 0.6 eV too low.", "In r²SCAN another spin lay about as low at a charge of −1. The hybrid may not have been run with that spin, so such a charge may be more stable than it seems here.", "HSE06 often makes so wide a gap too narrow, by a few tenths of an eV or, in the widest, by over 2 eV, so levels may lie further from one edge or both than is given, and one just inside the true gap may be missed.", "The functionals r²SCAN and HSE06 agree that this defect can turn positive (a donor level) or negative (an acceptor level), but not on its charges: in r²SCAN it is stable at a charge of +5, +4, +3, +2, +1, 0, −1 and −2; in HSE06 at +4, +3, +2, +1, 0 and −1. A level counts here however deep it is, and needn't dope the crystal. The defect has no settled list of charges in DD-RSH-CAM. Of the levels that can be compared, (+4/+3) differs most: r²SCAN and HSE06 put it 15% and 9% of the way up their gaps, and differ by 6% of the gap. Levels that aren't settled in DD-RSH-CAM are left out of this comparison, and the functionals may differ more on those. These results aren't independent: each hybrid starts from r²SCAN's structures and spins and tries no other charge, and r²SCAN takes HSE06's band edges.", "At least one of VASP's SCFs in the hybrid diverged. Our script discards such an SCF and tries again, with gentler mixing or else by direct minimisation (ALGO = All), which the inputs here may not show. A retry can fail too, or end in an electronic state that isn't the lowest."]}, "run_times": {"this_property": ["Our DFT code, r²SCAN single point (12 atoms, 72 k-points): 15 s on 4 vCPUs (Intel Xeon).", "Our DFT code, HSE06 single point with band energies (12 atoms, 40 k-points, bands at 5 k-points): 63 s on 16 vCPUs (Intel Xeon).", "Our DFT code, r²SCAN single point with band energies (12 atoms, 126 k-points, bands at 4 k-points): 15 s on 4 vCPUs (Intel Xeon).", "Our DFT code, r²SCAN DFPT Γ-point phonons, permittivity and Born charges with their ground state (12 atoms, 72 k-points, further k-points of its own for the field's response): 29 s on 16 vCPUs (Intel Xeon).", "pydefect, finite-size charge corrections, 84 runs: 2 to 3 s each on 4 vCPUs, summing to 3.1 min.", "Its runs, timed or not, include those on the perfect crystal, and the semilocal search for the defect's structures."]}}